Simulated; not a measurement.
{"formula": "MgCdTeSe", "space_group": "R3m", "property": "refractive index and optical absorption", "method": {"name": "r²SCAN+rVV10 by independent particles, moved to HSE06's gap, without excitons, local fields, phonons or spin–orbit coupling", "program": "dft", "known_error": "In our tests on 54 crystals with direct gaps over 1.2 eV, it missed the refractive index measured below the gap by 3% on average, while Abbe numbers were about a quarter too high, and absorption near the edge was often only half the measured."}, "notes": ["If p, d or f levels of Te form a band edge, spin–orbit coupling mixes them, which can shrink the spread between polarisations.", "The onsets share the error of HSE06's gap. In our tests on 150 semiconductors to which it gave 1 to 4 eV, HSE06 missed the measured gap by 0.3 eV on average, and was up to about 1 eV too narrow in ionic ones.", "The remaining notes are on the crystal's structure and ground state.", "The gap in r²SCAN+rVV10 is typically 20 to 30% too narrow, by our tests.", "With spin–orbit coupling a gap in r²SCAN+rVV10 is usually too narrow, so it needn't be nearer the real one than the gap without."], "caution": "Some of these results are doubtful; see the notes after them.", "structure": {"cell": {"a": 4.409, "c": 21.656}, "sites": [["Mg", "3a", 0, 0, 0], ["Cd", "3a", 0, 0, 0.4864], ["Te", "3a", 0, 0, 0.8709], ["Se", "3a", 0, 0, 0.364]], "relaxed_in": "r²SCAN+rVV10", "starting_structure": "a calculated one from the Alexandria database"}, "values": {"refractive_index_at_long_wavelengths": 2.4, "electronic_permittivity": 5.77, "refractive_index_at_589_nm": 2.61, "birefringence_at_long_wavelengths": 0.002, "birefringence_at_589_nm": 0.005, "abbe_number": null, "onset_of_direct_absorption_at_1_per_μm_eV": 1.93, "onset_above_band_gap_eV": 0.1, "onset_of_direct_absorption_at_10_per_μm_eV": 3.45, "direct_absorption_at_589_nm_per_μm": 1.6, "efficiency_of_an_ideal_solar_cell_0.5_μm_thick_by_direct_absorption_percent": 21.5}, "ground_state": {"method": "r²SCAN+rVV10", "program": "dft", "energy_above_hull_meV_per_atom": 72, "magnetic_order": "none"}, "notes_on_the_results": {"notes": ["Every transition is moved up by 0.33 eV, which makes the least direct gap 1.83 eV, as in HSE06. That is also its band gap.", "The transition across r²SCAN+rVV10's least direct gap, at Γ, is allowed: its Kane energy 2|p|²/m is 3.85 eV, as a mean over polarisations (5.8 across c and 0.00 along c). That is summed over the 2 transitions within about 0.03 eV of the lowest.", "Some polarisation reaches 1 per μm at 1.88 eV, and at 2.48 eV all of them do, a spread of 0.60 eV. By axis, it is first reached at 1.88 eV across c and 2.48 eV along c.", "Up to 9 eV, the mean ε₂, smoothed, has peaks of 11 at 5.3 eV and 8.7 at 6.8 eV.", "Light of 589 nm lies above the direct gap, so the index there is the real part of a complex one, which we haven't tested and which can change fast with the wavelength. The mean index rises by 0.0984 from 656 to 486 nm, for an Abbe number of 16.4, which doesn't count, since the crystal absorbs at or near those wavelengths.", "Sunlight (AM1.5G) offers 18.9 mA/cm² above the band gap of 1.83 eV, of which a film 500 nm thick on a mirror, with no reflection at its front, absorbs 15.3. With only the radiative loss of a perfect absorber with that gap, a film's efficiency would be 21.5%.", "Spin–orbit coupling, which is left out, narrows the least direct gap by 0.30 eV, and may move the onsets by as much. The absorption at 589 nm could then be much stronger. A solar cell's efficiency could be far from this one."]}, "run_times": {"this_property": ["HSE06 single point with band energies (4 atoms, 108 k-points, bands at 1 k-point): 10 s on 16 vCPUs (AMD EPYC).", "r²SCAN+rVV10 single point with independent-particle optics, 2 runs (4 atoms, 196 k-points): 17 s (1 k-point for the optics, 8 empty bands) and 3.5 min (22 empty bands) on 4 vCPUs (AMD EPYC).", "Together these used 18 vCPU-minutes."]}}